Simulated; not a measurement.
{"formula": "Sr2Bi2O2Se3", "space_group": "C2/m", "property": "relaxed structure and formation energy", "method": {"name": "r²SCAN", "program": "dft", "known_error": "On compounds other than oxides and halides in our tests, it missed measured formation enthalpies by 0.06 eV per atom and volumes by 1.6% on average. Its competing phases and elements may have used any of our builds. Put on one zero, their energies agreed within 0.13 meV per atom in nine of ten, but about one magnetic run in fifty ended in another state."}, "notes": ["A learned potential took the relaxation's first steps, and DFT finished it. No distortion of lower symmetry was looked for, except any that an order of spins or orbitals brings, so the crystal may be unstable against one.", "The values with spin–orbit coupling rest on a further run, with no atom moved. All the others leave it out. In our tests on four compounds of Pb, formation energies lay 0.12 eV per atom below measured enthalpies on average without the coupling, and 0.03 below with it.", "The hull is built from a list of measured and predicted phases of these elements, in the same method. Most of those were relaxed by a learned potential and then loosely by DFT, which in a few left the potential's cell as it was.", "Without spin–orbit coupling, which lowers free atoms of Tl, Pb, Bi and Po, the cohesive energy is too high.", "A label such as Se1 counts that element's sites, in the structure's order.", "The relaxed crystal is itself among the listed phases, one from the Materials Project.", "Without spin–orbit coupling, the gap in r²SCAN of a compound of Pb, Bi or Po can be far wider than the real one, as it is in PbTe and Bi₂Te₃.", "With spin–orbit coupling a gap in r²SCAN is usually too narrow, so it needn't be nearer the real one than the gap without."], "values": {"formation_energy_eV_per_atom": -1.692, "energy_above_hull_meV_per_atom": 0, "cohesive_energy_eV_per_atom": 4.07, "band_gap_eV": 1.48, "gap_is_direct": false, "least_direct_gap_eV": 1.55, "density_g_per_cm3": 6.42, "volume_Å3_per_atom": 24.79, "magnetic_order": "none", "formation_energy_with_spin_orbit_eV_per_atom": -1.621, "band_gap_with_spin_orbit_eV": 1.03, "least_direct_gap_with_spin_orbit_eV": 1.06, "dimensions_of_bonding": 3, "is_polar": false, "nearest_neighbours_Å": {"Bi–O": 2.08, "Sr–O": 2.47, "Bi–Se": 2.9}, "neighbours": {"Sr": "3 O (2 at 2.47 and 1 at 2.49 Å) and 5 Se (1 at 3.25, 2 at 3.44 and 2 at 3.54 Å)", "Bi": "1 O at 2.08 Å and 4 Se (2 at 2.90 and 2 at 2.99 Å) [BiOSe₄ square pyramid]", "O": "1 Bi at 2.08 Å and 3 Sr (2 at 2.47 and 1 at 2.49 Å)", "Se1": "4 Bi at 2.99 Å and 2 Sr at 3.25 Å", "Se2": "2 Bi at 2.90 Å (90° apart) and 4 Sr (2 at 3.44 and 2 at 3.54 Å)"}, "shortest_distances_of_other_pairs_Å": {"Sr–Bi": 3.74, "Sr–Sr": 3.85}, "lowest_mixture_of_other_formulas": [{"formula": "Bi2O2Se", "space_group": "I4/mmm", "share_of_atoms": 0.556, "formation_energy_eV_per_atom": -1.048, "structure_is_from": "the Materials Project"}, {"formula": "SrSe", "space_group": "Fm-3m", "share_of_atoms": 0.444, "formation_energy_eV_per_atom": -2.376, "structure_is_from": "the Materials Project"}], "energy_above_that_mixture_meV_per_atom": -53}, "measured": ["Measured at 295 K, in space group P2_1/c: a = 9.500 Å, b = 4.085 Å, c = 13.437 Å and β = 122.86° (Panella et al., Chemistry of Materials, 2016; COD 4002662). The relaxed volume is 1.9% larger. The relaxed crystal is more symmetric than the measured one: its cell's shape differs by strains of up to 0.4%, and its atoms are displaced by up to 0.10 Å. The measured crystal has twice as many atoms in its primitive cell.", "Measured on Sr2Bi2Se3O2 (P21/c): volume 24.33 Å³/atom (295 K, diffraction)."], "structure": {"cell": {"a": 13.566, "b": 4.101, "c": 9.581, "beta": 123.17}, "sites": [["Sr", "4i", 0.1069, 0, 0.3977], ["Bi", "4i", 0.3086, 0, 0.8624], ["O", "4i", 0.3126, 0, 0.6479], ["Se", "2a", 0, 0, 0], ["Se", "4i", 0.3714, 0, 0.2858]], "relaxed_in": "r²SCAN", "before_relaxation": {"source": "a measured one from the Crystallography Open Database", "space_group": "P2_1/c", "cell": {"a": 9.5, "b": 4.085, "c": 13.437, "beta": 122.86}, "sites": [["Sr", "4e", 0.3966, 0.4955, 0.6054], ["Bi", "4e", 0.1352, 0.0071, 0.6918], ["O", "4e", 0.3552, 0.521, 0.1862], ["Se", "2a", 0, 0, 0], ["Se", "4e", 0.2906, 0.504, 0.8743]]}}, "notes_on_the_results": {"notes": ["The crystal's relaxation began in space group P2_1/c with 18 atoms in the primitive cell, and ended within 0.03 Å of the higher symmetry of space group C2/m.", "Through its 3 O and 5 Se, Sr shares faces with 3 Sr and 1 Bi, edges with 4 Sr and 3 Bi, and corners with 1 Sr and 6 Bi. Through its 1 O and 4 Se, Bi shares a face with 1 Sr, edges with 3 Sr and 3 Bi, and corners with 6 Sr and 2 Bi (Bi–Se–Bi 180°).", "The formation energy is relative to fcc Sr (ferromagnetic in r²SCAN, unlike the real metal; the moments lower that metal by about 8 meV per Sr atom), rhombohedral Bi, O₂ molecules and trigonal Se.", "No other structure of this formula was found to lie lower.", "No moments survive from a start with parallel spins.", "The band gap is indirect, from the zone-boundary point k = (1, 0, 0) to Γ. The least direct gap lies at the zone-boundary point k = (1, 0, 0). Here k is in the reciprocal axes of the conventional cell."]}, "run_times": {"relaxation_and_ground_state": ["r²SCAN single point, 4 runs: from 8 s (9 atoms, 30 k-points) to 23 s (18 atoms, 24 k-points, spin-polarised) on 4 vCPUs (AMD EPYC), summing to 58 s.", "r²SCAN relaxation, 2 runs (18 atoms): 13 s (24 k-points, 7 steps) and 14 s (96 k-points, 2 steps) on 16 vCPUs (AMD EPYC).", "r²SCAN relaxation (9 atoms, 48 k-points, 2 steps): 10 s on 4 vCPUs (AMD EPYC).", "r²SCAN single point with band energies, 2 runs (9 atoms, 48 k-points): 12 s (bands at 29 k-points) and 19 s (bands at 89 k-points) on 4 vCPUs (AMD EPYC).", "r²SCAN+SOC single point with band energies, 2 runs (9 atoms, 30 k-points): 9 s (bands at 11 k-points) and 13 s (with a search for the band edges over many further k-points) on 16 vCPUs (AMD EPYC).", "Together these used 20 vCPU-minutes."]}}